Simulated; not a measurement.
{"formula": "Lu3Al5O12", "space_group": "Ia-3d", "property": "point defect", "of": {"defect": "Cr on Lu's site"}, "method": {"name": "r²SCAN supercell at one k-point, searched from several starting structures in PBEsol, corrected for its size, and set against HSE06's band edges", "program": "VASP 6.6.1, with our DFT code for the band edges and the permittivity, and pydefect 0.10.1 for the correction", "known_error": "Twenty-nine levels of Ti to Cu, nearly all in tetrahedral semiconductors, were 0.2 eV from measured ones on average, but both in gaps of over 3.5 eV were 0.8 too high; formation energies were 0.5 eV off for Schottky and Frenkel pairs, nearly all in halides, and a like calculation of neutral oxygen vacancies was 0.8 eV off."}, "notes": ["Only the nearest neighbours are listed, so longer bonds may be left out.", "The remaining notes are on the crystal's structure and ground state.", "The gap in r²SCAN is typically 20 to 30% too narrow, by our tests."], "caution": "Some of these results are doubtful; see the notes after them.", "structure": {"cell": {"a": 11.898}, "sites": [["Lu", "24c", 0.125, 0, 0.25], ["Al", "16a", 0, 0, 0], ["Al", "24d", 0.375, 0, 0.25], ["O", "96h", 0.0298, 0.0522, 0.6495]], "relaxed_in": "r²SCAN", "starting_structure": "a calculated one from the Materials Project"}, "values": {"stable_charges": null, "transition_levels": null, "formation_energy_with_fermi_level_at_valence_band_top_eV": null, "formation_energy_with_fermi_level_in_mid_gap_eV": null}, "ground_state": {"method": "r²SCAN", "program": "our DFT code", "energy_above_hull_meV_per_atom": 0, "magnetic_order": "none"}, "notes_on_the_results": {"notes": ["Charges from +3 to −3 were calculated, in a supercell of 80 atoms whose images lie 10.3 Å apart. There, at one mean-value k-point, away from Γ, VASP relaxed 47 defect structures with PBEsol, and then, with r²SCAN, the best at each charge that the defect held. A relaxation stops, often at its first step in the second functional, once it is predicted to gain under 4 meV more in the first or 8 meV in the second, and that gain is counted. One that runs out of steps may have up to 50 meV left. The size correction (after Kumagai and Oba) uses a static permittivity of 11.7.", "The band edges are HSE06's, by our DFT code, 6.6 eV apart. Aligned by the mean electrostatic potential, HSE06's valence-band top lies 1.00 eV below r²SCAN's, and its conduction-band bottom 0.35 eV above r²SCAN's, whose gap is 5.29 eV with the supercell's settings. Unless it is said below, a deep level stays put while those edges move, so its depth changes by that edge's shift.", "The defect's levels aren't settled, since at a charge of +3 a run didn't finish or didn't settle.", "The study goes on without counting those runs of the defect, so none of the numbers below is settled. As the Fermi level rises through the gap, the defect's charge goes from +1 to 0, then −1, then −2. (+1/0) lies 1.72 eV above the valence-band top and 4.92 eV below the conduction-band bottom. (0/−1) lies 4.21 eV above the valence-band top and 2.42 eV below the conduction-band bottom. (−1/−2) lies 6.43 eV above the valence-band top and 0.21 eV below the conduction-band bottom.", "At a charge of +1, with two unpaired electrons and 88% of the atoms' spin on one Cr, it has 6 O at 2.01 to 2.11 Å, where Lu had 8 O at 2.28 to 2.40 Å (of which 2 O are now 2.74 to 2.85 Å away), and lies 0.4 Å off the site. At a charge of 0, with three unpaired electrons and 97% of the atoms' spin on one Cr, it has 6 O at 2.00 to 2.31 Å, where Lu had 8 O at 2.28 to 2.40 Å (of which 2 O are now 2.99 Å away), and lies 0.5 Å off the site. At a charge of −1, with four unpaired electrons and 97% of the atoms' spin on one Cr, it has 8 O at 2.19 to 2.55 Å, where Lu had 8 O at 2.28 to 2.40 Å. At a charge of −2, with five unpaired electrons and 95% of the atoms' spin on one Cr, it has 8 O at 2.38 to 2.56 Å, where Lu had 8 O at 2.28 to 2.40 Å.", "Formation energy, not settled: 1.69 eV with the Fermi level in mid-gap (−0.02 eV at the valence-band top and −0.93 eV at the conduction-band bottom), under the conditions of growth that favour the defect most, with chemical potentials, counted from the elements at 0 K, of 0.00 eV for Cr and −3.83 eV for Lu, in equilibrium with solid Al₂O₃ from the Materials Project and solid Cr₂O₃ from the Materials Project. Where the energy is below zero, the defect would form until it had moved the Fermi level.", "At a charge of −1 the defect can capture a hole from the valence-band top, which frees 4.21 eV. Its luminescence isn't settled, since its levels aren't, so these numbers are only for information. The atoms then move, by 4.1 amu^½ Å in mass-weighted distance, and give 1.40 eV to phonons, so the emission peaks at 2.82 eV. Of that relaxation, 0.43 eV is the correction for the cell's size, mostly for the ions' polarisation beyond it. The motion and its forces are only those within the cell. By the forces that set off that motion, the phonons' mean energy is 51 meV, and so the Huang–Rhys factor is 27. That makes the band 0.63 eV wide at half its height in the cold, and 0.72 eV at 300 K. The two states' parabolas cross 1.4 eV up, which is the classical barrier to capture without light. Any error in HSE06's gap passes into these energies.", "At a charge of +3, −1 and −3 at least one starting structure didn't settle, or rearranged the whole cell, and is left out. Where Cr has a partly filled d or f shell, its levels are less sure, since r²SCAN misplaces such a shell. At a charge of +3 a state with two unpaired electrons lay lowest in PBEsol, but had some of its charge in a band. So the one that was kept, with no unpaired electrons, may be an excited state, and that charge more stable than it seems. That near the conduction-band bottom, and at so high a charge, (−1/−2) may not lie in the gap at all, given the error of the correction for the cell's size. Not every starting structure settled in the search for a distortion that traps an electron at a charge of +3, so a lower state at a charge of +2 may have been missed."]}, "run_times": {"this_property": ["Our DFT code, r²SCAN single point (80 atoms, 3×3×3 k-mesh): 28 s on 4 vCPUs (Intel Xeon 6975P-C).", "Our DFT code, HSE06 single point (80 atoms, 2×2×2 k-mesh): 4.0 min on 16 vCPUs (Intel Xeon).", "Our DFT code, r²SCAN single point with band energies (80 atoms, 3×3×3 k-mesh, bands at 4 k-points): 29 s on 4 vCPUs (AMD EPYC).", "Our DFT code, r²SCAN DFPT Γ-point phonons, permittivity and Born charges with their ground state (80 atoms, 3×3×3 k-mesh, further k-points of its own for the field's response): 3.8 min on 16 vCPUs (AMD EPYC).", "pydefect, finite-size charge corrections, 47 runs: 2 to 4 s each on 4 vCPUs, summing to 1.8 min.", "Its runs, timed or not, include those on the perfect crystal, and any on an element, but not those behind its hull of competing phases."]}}